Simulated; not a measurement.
{"formula": "RbHgF4", "space_group": "C2/c", "property": "refractive index and optical absorption", "method": {"name": "r²SCAN by independent particles, moved to HSE06's gap, without excitons, local fields, phonons or spin–orbit coupling", "program": "dft", "known_error": "We have no test on magnets, and in our tests on 54 other crystals with direct gaps over 1.2 eV, it missed the refractive index measured below the gap by 3% on average."}, "notes": ["The onsets share the error of HSE06's gap. We have no test on such magnets, and in our tests on 44 magnetic insulators of 3d metals HSE06 missed the measured gap by 0.7 eV on average.", "The remaining notes are on the crystal's structure and ground state.", "r²SCAN can choose the wrong magnetic order, or give one to a crystal that really has none."], "caution": "Some of these results are doubtful; see the notes after them.", "values": {"refractive_index_at_long_wavelengths": 1.71, "electronic_permittivity": 2.92, "refractive_index_at_589_nm": 1.93, "refractive_index_at_589_nm_by_polarisation": {"perpendicular to the ab plane": 1.48, "along a": 2.06, "along b": 2.18}, "birefringence_at_long_wavelengths": 0.365, "birefringence_at_589_nm": 0.7, "abbe_number": null, "onset_of_direct_absorption_at_1_per_μm_eV": 2.32, "onset_above_band_gap_eV": 0.01, "onset_of_direct_absorption_at_10_per_μm_eV": 2.35, "direct_absorption_at_589_nm_per_μm": 0, "efficiency_of_an_ideal_solar_cell_0.5_μm_thick_by_direct_absorption_percent": 4.9}, "structure": {"cell": {"a": 8.021, "b": 11.026, "c": 6.202, "beta": 127.47}, "sites": [["Rb", "4e", 0, 0.1265, 0.25], ["Hg", "4e", 0, 0.6136, 0.25], ["F", "8f", 0.1721, 0.2579, 0.7256], ["F", "8f", 0.1904, 0.486, 0.2533]], "relaxed_in": "r²SCAN", "starting_structure": "a calculated one from the Alexandria database"}, "ground_state": {"method": "r²SCAN", "program": "dft", "energy_above_hull_meV_per_atom": 8, "magnetic_order": "antiferromagnetic"}, "notes_on_the_results": {"notes": ["Every transition is moved up by 1.31 eV, which makes the least direct gap 2.32 eV, as in HSE06. That is also its band gap, to within 0.02 eV.", "The transition across r²SCAN's least direct gap is forbidden or nearly so: its Kane energy 2|p|²/m is under 0.01 eV. The first transition at that point whose mean Kane energy is 1 eV or more lies 2.78 eV higher. But absorption is strong just above that gap, so the transition across the least direct gap doesn't describe the edge.", "Some polarisation reaches 1 per μm at 2.32 eV, but from 2.52 to 3.52 eV none does, and only at 3.59 eV do they all. The first polarisation lies along b and the last along b, 0° apart. In between, the strongest absorption falls back to 0.00 per μm, at 2.63 eV.", "Up to 9 eV, the mean ε₂, smoothed by 0.1 eV, has peaks of 2.5 at 2.4 eV, 2.5 at 4.1 eV, 8.2 at 5.1 eV and 0.23 at 5.8 eV.", "The mean index doesn't rise from 656 nm to 486, where it is 1.83 and 1.31, so it has no Abbe number.", "Sunlight (AM1.5G) offers 8.9 mA/cm² above the band gap of 2.31 eV, of which a film 500 nm thick on a mirror, with no reflection at its front, absorbs 2.7. With only the radiative loss of a perfect absorber with that gap, a film's efficiency would be 4.9%. That is as uncertain as the absorption near the edge.", "The shift exceeds the gap that it corrects, so the strength of the absorption near the edge is uncertain. Where that absorption is strong, the index is uncertain too, even at long wavelengths. In a magnet one shift for all transitions is crude, and those within an ion's own shell, which colour many such crystals, are missing. If p, d or f levels of Hg form a band edge, spin–orbit coupling mixes them, which can brighten a weak or forbidden transition, though not one that parity forbids, and can shrink the spread between polarisations.", "A weaker band lies below the main absorption, and the onset at 1 per μm may be either's.", "The remaining notes are on the crystal's structure and ground state.", "The crystal lies 8 meV per atom above another structure of this formula, one from Alexandria in space group C2/c too but with its atoms arranged differently.", "At its size, the gap in r²SCAN is typically 20 to 40% too narrow, by our tests, and can be under half the real one."]}, "run_times": {"this_property": ["HSE06 single point with band energies (24 atoms, 18 k-points, bands at 7 k-points, spin-polarised): 84 s on 16 vCPUs (Intel Xeon).", "r²SCAN single point with independent-particle optics (24 atoms, 84 k-points, 42-point k-mesh for the optics, 200 bands, k·p interpolation between the k-points, spin-polarised): 97 s on 16 vCPUs (Intel Xeon).", "r²SCAN single point with independent-particle optics (24 atoms, 84 k-points, 1 k-point for the optics, 33 empty bands, spin-polarised): 91 s on 16 vCPUs (Intel Xeon).", "Together these used 73 vCPU-minutes."]}}